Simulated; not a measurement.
{"formula": "TiPd5Au4", "space_group": "C2/m", "property": "electric field gradients and quadrupole couplings", "method": {"name": "r²SCAN", "program": "our DFT code", "known_error": "These runs use's own PAW data, which differ from the ground state's."}, "notes": ["The gradients are for atoms at rest. Vzz is the tensor's principal value of largest size. A coupling is the size of eQVzz/h, for the isotope's tabulated quadrupole moment Q (Stone, IAEA, INDC(NDS)-0833, 2021). A site's number counts its element's sites in the structure's order.", "Spin–orbit coupling is left out, which can move the gradients at and beside Au. In our tests it moved some heavy elements' by next to nothing, and Bi's in Bi₂Se₃ by over half."], "caution": "Some of these results are doubtful; see the notes after them.", "values": {"sites": {"Ti": {"Vzz_1e21_V_per_m2": 1.74, "asymmetry": 0.18, "isotope": "49Ti", "quadrupole_coupling_size_MHz": 10.4, "highest_NQR_line_MHz": 2.22}, "Pd1": {"Vzz_1e21_V_per_m2": 10.1, "asymmetry": 0.17, "isotope": "105Pd", "quadrupole_coupling_size_MHz": 161, "highest_NQR_line_MHz": 48.2}, "Pd2": {"Vzz_1e21_V_per_m2": -0.5, "asymmetry": 0.15, "isotope": "105Pd", "quadrupole_coupling_size_MHz": 7.98, "highest_NQR_line_MHz": 2.38}, "Pd3": {"Vzz_1e21_V_per_m2": -4.94, "asymmetry": 0.05, "isotope": "105Pd", "quadrupole_coupling_size_MHz": 78.9, "highest_NQR_line_MHz": 23.7}, "Au1": {"Vzz_1e21_V_per_m2": 8.47, "asymmetry": 0.3, "Vzz_axis": "along its bonds to Pd and Ti", "isotope": "197Au", "quadrupole_coupling_size_MHz": 112, "highest_NQR_line_MHz": 56.9}, "Au2": {"Vzz_1e21_V_per_m2": -6.14, "asymmetry": 0.17, "Vzz_axis": "at 37° to its shortest bond (to Pd)", "isotope": "197Au", "quadrupole_coupling_size_MHz": 81.2, "highest_NQR_line_MHz": 40.8}}}, "structure": {"cell": {"a": 14.522, "b": 3.947, "c": 5.63, "beta": 100.64}, "sites": [["Ti", "2a", 0, 0, 0], ["Pd", "2c", 0, 0, 0.5], ["Pd", "4i", 0.1995, 0, 0.6062], ["Pd", "4i", 0.4073, 0, 0.1872], ["Au", "4i", 0.1986, 0, 0.1029], ["Au", "4i", 0.4002, 0, 0.6887]], "relaxed_in": "r²SCAN", "starting_structure": "a calculated one from the Alexandria database"}, "ground_state": {"method": "r²SCAN", "program": "our DFT code", "energy_above_hull_meV_per_atom": 44, "magnetic_order": "none"}, "notes_on_the_results": {"notes": ["By Löwdin's projections in our DFT code, Au1's d orbitals hold 9.69 electrons, and dxy + dx²−y² − (dxz + dyz)/2 − dz² is +0.04, with z along the axis of Vzz; Au2's d orbitals hold 9.66 electrons, and dxy + dx²−y² − (dxz + dyz)/2 − dz² is −0.02, with z along the axis of Vzz. These counts move charge from anions to cations, so they compare only between sites with like neighbours, and to about 0.03 electron. A positive imbalance makes Vzz more positive, but uneven p orbitals, which aren't counted, often outweigh it.", "The gradient at Pd1, Pd2 and Pd3 is what is left of large parts that cancel. In our repeats of gradients over 0.3 × 10²¹ V/m² that passed our other checks, our DFT code's and VASP's sizes differed by over a quarter at 3 of 36 sites of Pd.", "The gradient at Au1 and Au2 is less sure than the known error says. Those of linear gold(I) were 11 to 38% too small, and those of square-planar gold(III) up to 1.9 mm/s off, most of all where the measured one is near zero.", "At Ti, Pd1, Pd2 and Pd3, a coarser mesh of k-points may change the gradient by up to a quarter, or by 0.04 × 10²¹ V/m² where it is small."]}, "run_times": {"this_property": ["Our DFT code, r²SCAN single point with electric field gradients (10 atoms, 2,880 k-points): 49 s on 16 vCPUs (Intel Xeon).", "Our DFT code, r²SCAN single point with electric field gradients on a coarser k-mesh as a check (10 atoms, 1,200 k-points): 45 s on 16 vCPUs (Intel Xeon).", "Our DFT code, r²SCAN single point (10 atoms, 588 k-points): 11 s on 16 vCPUs (AMD EPYC).", "Together these used 28 vCPU-minutes."]}}